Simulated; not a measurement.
{"formula": "RhPd4In5", "space_group": "P4/mmm", "property": "optical response and colour of a metal", "method": {"name": "r²SCAN", "program": "dft", "known_error": "In our tests on 21 metals, its reflectance near 633 nm missed the measured one by 4 percentage points in the median, but by 19 to 28 in copper, TiN and AuAl₂, and in an earlier test by 38 in VN."}, "notes": ["The spectrum is that of independent particles, without local fields or spin–orbit coupling. The free electrons' damping isn't calculated, but taken as 0.1 eV. The transitions between bands are smeared by 0.1 eV, and their lifetimes, which would smooth peaks and dips, are left out.", "A reflectance is a flat surface's at normal incidence, and the colour is that of its mirror reflection in daylight. They and ε are means over polarisations. The film is free-standing and has that mean ε, and the sunlight is AM1.5G. The sphere is far smaller than the wavelength, and a value for a range is a mean over photon energy.", "These are the figures of the magnetic order that is given, and can change much with that order. The plasma energy and colour can be far off if the moments are false.", "The lowest plasmon is taken as the first energy at which ε₁ rises through zero with an ε₂ under 2, or under 5 if that zero is sharp. The strongest peak of energy loss can lie far higher. Over 8 eV ε₁ often grazes zero, so the plasmon can be many eV wide, and another zero could have counted. Its energy hasn't been tested against measurement."], "caution": "The crystal's structure or ground state is in some doubt; see the notes after the results.", "structure": {"cell": {"a": 3.225, "c": 16.567}, "sites": [["Rh", "1a", 0, 0, 0], ["Pd", "2g", 0, 0, 0.1972], ["Pd", "2g", 0, 0, 0.3997], ["In", "1d", 0.5, 0.5, 0.5], ["In", "2h", 0.5, 0.5, 0.0972], ["In", "2h", 0.5, 0.5, 0.2986]], "relaxed_in": "r²SCAN", "starting_structure": "a calculated one from the Alexandria database"}, "values": {"unscreened_plasma_energy_of_free_electrons_eV": 6.58, "least_unscreened_plasma_energy_over_polarisations_eV": 6.18, "polarisation_of_plasmon_and_onset": "none, as they are those of the mean ε", "lowest_plasmon_eV": 11.66, "interband_onset_eV": null, "reflectance_percent": {"450 nm": 41, "550 nm": 39, "633 nm": 53, "650 nm": 57}, "permittivity_at_633_nm": {"ε1": -4.0, "ε2": 6.4}, "interband_ε2": {"0.5 eV": 59, "0.75 eV": 23, "1 eV": 12, "1.25 eV": 5.7, "1.5 eV": 4.6, "2 eV": 5.9, "3 eV": 8.8, "5 eV": 7.5}, "plasmonic_quality_−ε1/ε2_at_633_nm": 0.63, "colour_CIELAB": {"L*": 70, "a*": 9, "b*": 1, "C*": 9}, "sunlight_absorbed_by_an_opaque_piece_percent": 33, "daylight_through_a_10_nm_film_percent": 48, "width_of_hyperbolic_range_eV": 0.0, "absorption_of_a_small_sphere_in_water_um2_per_um3": {"400 to 700 nm": 28, "700 to 1350 nm": 5.1}, "mean_interband_ε2_from_800_to_2500_nm": 17}, "ground_state": {"method": "r²SCAN", "program": "dft", "energy_above_hull_meV_per_atom": 13, "magnetic_order": "ferromagnetic", "kind_of_order_is_decided_in_this_method": false}, "notes_on_the_results": {"notes": ["The free electrons' plasma energy is 6.58 eV (6.8 across c and 6.2 along c). The mean ε₁ first rises through zero at 2.28 eV, but with an ε₂ of 8.0 that is too damped to count as a plasmon. The lowest zero that is sharp, or has little loss, is the plasmon at 11.66 eV.", "Up to 8 eV, the mean ε₂ of the transitions between bands has local peaks of 9.3 at 2.7 eV and 8.6 at 5.6 eV. It is already over 1 at 0.3 eV, the lowest energy that is looked at, so no onset is given. A clear window, in which it stays under 1 just above the plasmon, is looked for only where the plasmon lies under 5 eV.", "At 633 nm, depending on the polarisation, it reflects 50% across c and 58% along c, a contrast of 7 points by the unrounded values.", "Between 0.5 and 5 eV, a small sphere of it in water absorbs with its most prominent peak at 2.01 eV, where its cross-section for each volume is 33 μm² per μm³ and ε is −3.9 + 5.9i for the polarisation that absorbs most. By 5 eV that cross-section has risen further, to 48. The sphere's plasmon needs ε₁ near −3.5 and a small ε₂.", "From 2.55 eV to 3.84 eV, ε₁ is negative for one polarisation and positive for another, and that is the widest of several such stretches. But to count as hyperbolic it has to be larger in size than ε₂ in both, and no such range is 0.05 eV wide. Within that stretch it comes nearest at 3.60 eV, where ε is 0.82 + 7.4i across c and −0.84 + 7.7i along c.", "The remaining notes are on the crystal's structure and ground state.", "The magnetic order is undecided, since the lowest states are too close to rank with confidence. DFT often gives a metal weak moments that the real one lacks, so this one's may not be real."]}, "run_times": {"this_property": ["r²SCAN single point with independent-particle optics (10 atoms, 484 k-points, 242-point k-mesh for the optics, 157 bands, k·p interpolation between the k-points, spin-polarised): 4.1 min on 4 vCPUs (AMD EPYC)."]}}